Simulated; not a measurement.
{"formula": "FeAuBr4", "space_group": "P-42c", "property": "refractive index and optical absorption", "method": {"name": "r²SCAN+U+rVV10 by independent particles, moved to HSE06's gap, without excitons, local fields, phonons or spin–orbit coupling", "program": "dft", "known_error": "We have no test on magnets, and in our tests on 54 other crystals with direct gaps over 1.2 eV, it missed the refractive index measured below the gap by 3% on average."}, "notes": ["In a magnet one shift for all transitions is crude, and those within an ion's own shell, which colour many such crystals, are missing. If p, d or f levels of Au form a band edge, spin–orbit coupling mixes them, which can brighten a weak or forbidden transition, though not one that parity forbids.", "The onsets share the error of HSE06's gap. In our tests on 44 magnetic insulators of 3d metals, HSE06 missed the measured gap, mostly an edge of absorption, by 0.7 eV on average, and was usually too wide.", "The remaining notes are on the crystal's structure and ground state.", "In our tests on five chlorides and bromides, the gap in r²SCAN with a U was up to 1.5 eV too narrow.", "r²SCAN+U+rVV10 can choose the wrong magnetic order, or give one to a crystal that really has none."], "caution": "Some of these results are doubtful; see the notes after them.", "values": {"refractive_index_at_long_wavelengths": 2.26, "electronic_permittivity": 5.12, "refractive_index_at_589_nm": 3.02, "refractive_index_at_589_nm_by_polarisation": {"across c": 2.89, "along c": 3.28}, "birefringence_at_long_wavelengths": 0.099, "birefringence_at_589_nm": 0.388, "abbe_number": null, "onset_of_direct_absorption_at_1_per_μm_eV": 2.17, "onset_above_band_gap_eV": 0.27, "onset_of_direct_absorption_at_10_per_μm_eV": 2.25, "direct_absorption_at_589_nm_per_μm": 0, "efficiency_of_an_ideal_solar_cell_0.5_μm_thick_by_direct_absorption_percent": 16.7}, "structure": {"cell": {"a": 5.743, "c": 11.042}, "sites": [["Fe", "2b", 0.5, 0, 0.25], ["Au", "2e", 0, 0, 0], ["Br", "8n", 0.2612, 0.2742, 0.6326]], "relaxed_in": "r²SCAN+U+rVV10 (U = 2.5 eV on Fe)", "starting_structure": "a calculated one from the Alexandria database"}, "ground_state": {"method": "r²SCAN+U+rVV10", "program": "dft", "energy_above_hull_meV_per_atom": 130, "magnetic_order": "antiferromagnetic"}, "notes_on_the_results": {"notes": ["Every transition is moved up by 0.73 eV, which makes the least direct gap 2.12 eV, as in HSE06. The band gap in HSE06 is 1.90 eV, and without phonons nothing is absorbed between the two.", "The transition across r²SCAN+U+rVV10's least direct gap, at M, is forbidden or nearly so: its Kane energy 2|p|²/m is under 0.01 eV. The first transition at that point whose mean Kane energy is 1 eV or more lies 1.76 eV higher.", "The polarisations' onsets lie close together: their spread, from where one reaches 1 per μm to where all do, is 0.04 eV.", "Up to 9 eV, the mean ε₂, smoothed by 0.1 eV, has 5 peaks, of which the lowest in energy and the most prominent are 9.4 at 2.4 eV, 2.7 at 4.8 eV, 2.1 at 6.9 eV and 5.2 at 8.2 eV.", "The mean index doesn't rise from 656 nm to 486, where it is 2.67 and 2.15, so it has no Abbe number.", "Sunlight (AM1.5G) offers 17.0 mA/cm² above the band gap of 1.90 eV, of which a film 500 nm thick on a mirror, with no reflection at its front, absorbs 11.4 by direct transitions. With only the radiative loss of a perfect absorber with that gap, a film's efficiency would be 16.7%.", "Spin–orbit coupling, which is left out, narrows the band gap by an estimated 0.09 eV, and may move the onsets by as much. The absorption at 589 nm could then be much stronger."]}, "run_times": {"this_property": ["HSE06 single point with band energies (12 atoms, 18 k-points, bands at 6 k-points, spin-polarised): 46 s on 16 vCPUs (Intel Xeon).", "r²SCAN+U+rVV10 single point with independent-particle optics (12 atoms, 100 k-points, 50-point k-mesh for the optics, 137 bands, k·p interpolation between the k-points, spin-polarised): 63 s on 16 vCPUs (Intel Xeon).", "r²SCAN+U+rVV10 single point with independent-particle optics (12 atoms, 100 k-points, 1 k-point for the optics, 30 empty bands, spin-polarised): 40 s on 16 vCPUs (Intel Xeon).", "Together these used 40 vCPU-minutes."]}}